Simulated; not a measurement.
{"series": "Permittivity and gap: anatase TiO₂ with 4 M for Ti in 8 formula units, with its cations in a quasi-random order, stress-free", "what_changes": "M", "about": "These values are gathered from the members' own records, and the series may have further members that aren't given here. A pair of members is compared in the methods that have both. The methods disagree on it if two put it in opposite orders, each by more than any stated margin, and it's otherwise too close to tell if one is within that margin. Signs are counted likewise. A percentage is null where the mean size is within the margin. Agreement between methods doesn't show that they're right.", "quantities": [{"quantity": "1000 over the mean static permittivity", "methods_and_checks": ["DFT in VASP at 0 K, in small ordered cells, from structures that the learned potential PET-MAD proposed. Each functional has its own relaxations. A ferroelectric cell's permittivity is that of one frozen domain. So a dopant or strain that makes it more polar can lower it here, and yet raise it at room temperature, by bringing the Curie point nearer. No such permittivity has a check against measurements. Of the checks against measurements that bear on such cells, r²SCAN+rVV10 passed 1 and missed 3, as the members' records say. It missed the check of changes with doping and alloying. A doped cell is one arrangement in one shape of cell, either of which can decide the sign of a change."], "members": [{"member": "Ce", "note": "As the cell repeats, its added Ce atoms form endless sheets of sites under 4 Å apart. By formal charges, its ions' shifts give a polarisation in µC/cm² of 3.6 in r²SCAN+rVV10, 4.1 in PBEsol and 4.2 in the LDA. The anatase cell is at the edge of what counts as that phase, since in r²SCAN+rVV10, PBEsol and the LDA its bonds or its shape have changed by more than the search itself allowed. Its own record lists a doubt.", "r²SCAN+rVV10": 30.2, "PBEsol": 28.9, "LDA": 33.9}, {"member": "Ge", "note": "As the cell repeats, its added Ge atoms form endless sheets of sites under 4 Å apart.", "r²SCAN+rVV10": 50.5, "PBEsol": 47.9, "LDA": 52.3}, {"member": "Hf", "note": "As the cell repeats, its added Hf atoms form endless sheets of sites under 4 Å apart. By formal charges, its ions' shifts give a polarisation in µC/cm² of 3 in r²SCAN+rVV10, 3.5 in PBEsol and 1.5 in the LDA. Its own record lists a doubt.", "r²SCAN+rVV10": 21.9, "PBEsol": 24.6, "LDA": 12.0}, {"member": "Si", "note": "As the cell repeats, its added Si atoms form endless sheets of sites under 4 Å apart. Its own record lists a doubt.", "r²SCAN+rVV10": 51.8, "PBEsol": 51.5, "LDA": 54.0}, {"member": "Sn", "note": "As the cell repeats, its added Sn atoms form endless sheets of sites under 4 Å apart. Its own record lists a doubt.", "r²SCAN+rVV10": 21.2, "PBEsol": 14.1, "LDA": 28.5}, {"member": "Te", "note": "As the cell repeats, its added Te atoms form endless sheets of sites under 4 Å apart. By formal charges, its ions' shifts give a polarisation in µC/cm² of 28.7 in r²SCAN+rVV10, 28.6 in PBEsol and 31.1 in the LDA. Its own record lists a doubt.", "r²SCAN+rVV10": 32.8, "PBEsol": 31.7, "LDA": 28.1}, {"member": "Zr", "note": "As the cell repeats, its added Zr atoms form endless sheets of sites under 4 Å apart. By formal charges, its ions' shifts give a polarisation in µC/cm² of 3.3 in r²SCAN+rVV10, 3.6 in PBEsol and 0.5 in the LDA. Its own record lists a doubt.", "r²SCAN+rVV10": 25.3, "PBEsol": 25.5, "LDA": 14.7}], "agreement": {"margin": 0.6, "all methods": {"on_each_member's_sign": {"agree": 7, "disagree": 0}, "on_each_pair's_order": {"agree": 17, "disagree": 3, "too_close_to_tell": 1}}, "PBEsol against r²SCAN+rVV10": {"on_each_member's_sign": {"agree": 7, "disagree": 0}, "on_each_pair's_order": {"agree": 21, "disagree": 0}, "mean_difference": -1.36, "mean_absolute_difference_as_percent_of_the_mean_size": 6.5, "mean_absolute_difference_in_changes_between_members_as_percent_of_their_mean_size": 23.0}, "LDA against r²SCAN+rVV10": {"on_each_member's_sign": {"agree": 7, "disagree": 0}, "on_each_pair's_order": {"agree": 17, "disagree": 3, "too_close_to_tell": 1}, "mean_difference": -1.46, "mean_absolute_difference_as_percent_of_the_mean_size": 17.2, "mean_absolute_difference_in_changes_between_members_as_percent_of_their_mean_size": 56.1}}}, {"quantity": "the permittivity between fields of ±1 MV/cm along the most polarisable axis", "methods_and_checks": ["DFT in VASP at 0 K, in small ordered cells, from structures that the learned potential PET-MAD proposed. Each functional has its own relaxations. Of the checks against measurements that bear on such cells, r²SCAN+rVV10 passed none and missed 1, as the members' records say. A doped cell is one arrangement in one shape of cell, either of which can decide the sign of a change."], "members": [{"member": "Ce", "note": "As the cell repeats, its added Ce atoms form endless sheets of sites under 4 Å apart. The anatase cell is at the edge of what counts as that phase, since in r²SCAN+rVV10, PBEsol and the LDA its bonds or its shape have changed by more than the search itself allowed. Its own record lists a doubt.", "r²SCAN+rVV10": 33.9, "PBEsol": 35.3, "LDA": 29.9}, {"member": "Ge", "note": "As the cell repeats, its added Ge atoms form endless sheets of sites under 4 Å apart.", "r²SCAN+rVV10": 22.5, "PBEsol": 24.0, "LDA": 21.5}, {"member": "Hf", "note": "As the cell repeats, its added Hf atoms form endless sheets of sites under 4 Å apart. The field switches it in every functional. Its own record lists a doubt.", "r²SCAN+rVV10": 82.9, "PBEsol": 87.4, "LDA": 73.9}, {"member": "Si", "note": "As the cell repeats, its added Si atoms form endless sheets of sites under 4 Å apart. Its own record lists a doubt.", "r²SCAN+rVV10": 21.9, "PBEsol": 21.9, "LDA": 20.7}, {"member": "Sn", "note": "As the cell repeats, its added Sn atoms form endless sheets of sites under 4 Å apart. Its own record lists a doubt.", "r²SCAN+rVV10": 50.5, "PBEsol": 58.3, "LDA": 41.4}, {"member": "Te", "note": "As the cell repeats, its added Te atoms form endless sheets of sites under 4 Å apart. Its own record lists a doubt.", "r²SCAN+rVV10": 36.4, "PBEsol": 37.8, "LDA": 37.0}, {"member": "Zr", "note": "As the cell repeats, its added Zr atoms form endless sheets of sites under 4 Å apart. The field switches it in r²SCAN+rVV10 and PBEsol. Its own record lists a doubt.", "r²SCAN+rVV10": 86.6, "PBEsol": 89.7, "LDA": 65.9}], "agreement": {"margin": 2.2, "all methods": {"on_each_member's_sign": {"agree": 7, "disagree": 0}, "on_each_pair's_order": {"agree": 19, "disagree": 1, "too_close_to_tell": 1}}, "PBEsol against r²SCAN+rVV10": {"on_each_member's_sign": {"agree": 7, "disagree": 0}, "on_each_pair's_order": {"agree": 20, "disagree": 0, "too_close_to_tell": 1}, "mean_difference": 2.81, "mean_absolute_difference_as_percent_of_the_mean_size": 5.9, "mean_absolute_difference_in_changes_between_members_as_percent_of_their_mean_size": 9.4}, "LDA against r²SCAN+rVV10": {"on_each_member's_sign": {"agree": 7, "disagree": 0}, "on_each_pair's_order": {"agree": 19, "disagree": 1, "too_close_to_tell": 1}, "mean_difference": -6.34, "mean_absolute_difference_as_percent_of_the_mean_size": 13.6, "mean_absolute_difference_in_changes_between_members_as_percent_of_their_mean_size": 26.5}}}, {"quantity": "the gap, in eV", "methods_and_checks": ["DFT in VASP at 0 K, in small ordered cells, from structures that the learned potential PET-MAD proposed. Each functional has its own relaxations, but for the hybrids and any G₀W₀, which are on the r²SCAN+rVV10 structures. Of the checks against measurements that bear on such cells, HSE06 passed 1 and missed none, as the members' records say. A doped cell is one arrangement in one shape of cell, either of which can decide the sign of a change."], "members": [{"member": "Ce", "note": "As the cell repeats, its added Ce atoms form endless sheets of sites under 4 Å apart. The anatase cell is at the edge of what counts as that phase, since in r²SCAN+rVV10, PBEsol and the LDA its bonds or its shape have changed by more than the search itself allowed. Its own record lists a doubt.", "r²SCAN+rVV10": 2.09, "PBEsol": 1.84, "LDA": 1.91, "HSE06": 3.5, "dielectric-dependent hybrid": 3.21}, {"member": "Ge", "note": "As the cell repeats, its added Ge atoms form endless sheets of sites under 4 Å apart.", "r²SCAN+rVV10": 2.59, "PBEsol": 2.21, "LDA": 2.18, "HSE06": 3.87, "dielectric-dependent hybrid": 4.01}, {"member": "Hf", "note": "As the cell repeats, its added Hf atoms form endless sheets of sites under 4 Å apart. Its own record lists a doubt.", "r²SCAN+rVV10": 2.68, "PBEsol": 2.34, "LDA": 2.21, "HSE06": 3.85, "dielectric-dependent hybrid": 4.04}, {"member": "Si", "note": "As the cell repeats, its added Si atoms form endless sheets of sites under 4 Å apart. Its own record lists a doubt.", "r²SCAN+rVV10": 2.19, "PBEsol": 1.8, "LDA": 1.75, "HSE06": 3.43, "dielectric-dependent hybrid": 3.7}, {"member": "Sn", "note": "As the cell repeats, its added Sn atoms form endless sheets of sites under 4 Å apart. Its own record lists a doubt.", "r²SCAN+rVV10": 2.66, "PBEsol": 2.29, "LDA": 2.28, "HSE06": 3.85, "dielectric-dependent hybrid": 4.06}, {"member": "Te", "note": "As the cell repeats, its added Te atoms form endless sheets of sites under 4 Å apart. Its own record lists a doubt.", "r²SCAN+rVV10": 2.74, "PBEsol": 2.3, "LDA": 2.11, "HSE06": 3.83, "dielectric-dependent hybrid": 3.92}, {"member": "Zr", "note": "As the cell repeats, its added Zr atoms form endless sheets of sites under 4 Å apart. Its own record lists a doubt.", "r²SCAN+rVV10": 2.73, "PBEsol": 2.37, "LDA": 2.29, "HSE06": 3.9, "dielectric-dependent hybrid": 4.03}], "agreement": {"margin": 0.02, "all methods": {"on_each_member's_sign": {"agree": 7, "disagree": 0}, "on_each_pair's_order": {"agree": 10, "disagree": 6, "too_close_to_tell": 5}}, "PBEsol against r²SCAN+rVV10": {"on_each_member's_sign": {"agree": 7, "disagree": 0}, "on_each_pair's_order": {"agree": 16, "disagree": 2, "too_close_to_tell": 3}, "mean_difference": -0.361, "mean_absolute_difference_as_percent_of_the_mean_size": 14.3, "mean_absolute_difference_in_changes_between_members_as_percent_of_their_mean_size": 22.1}, "LDA against r²SCAN+rVV10": {"on_each_member's_sign": {"agree": 7, "disagree": 0}, "on_each_pair's_order": {"agree": 14, "disagree": 4, "too_close_to_tell": 3}, "mean_difference": -0.421, "mean_absolute_difference_as_percent_of_the_mean_size": 16.7, "mean_absolute_difference_in_changes_between_members_as_percent_of_their_mean_size": 50.0}, "HSE06 against r²SCAN+rVV10": {"on_each_member's_sign": {"agree": 7, "disagree": 0}, "on_each_pair's_order": {"agree": 13, "disagree": 2, "too_close_to_tell": 6}, "mean_difference": 1.22, "mean_absolute_difference_as_percent_of_the_mean_size": 48.4, "mean_absolute_difference_in_changes_between_members_as_percent_of_their_mean_size": 40.1}, "dielectric-dependent hybrid against r²SCAN+rVV10": {"on_each_member's_sign": {"agree": 7, "disagree": 0}, "on_each_pair's_order": {"agree": 13, "disagree": 4, "too_close_to_tell": 4}, "mean_difference": 1.33, "mean_absolute_difference_as_percent_of_the_mean_size": 52.5, "mean_absolute_difference_in_changes_between_members_as_percent_of_their_mean_size": 56.1}}}]}